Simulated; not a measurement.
{"formula": "CaAg3Zn2", "space_group": "P6_3/mmc", "property": "electric field gradients and quadrupole couplings", "method": {"name": "r²SCAN", "program": "dft", "known_error": "In our tests on 74 crystals, 83 quadrupole couplings of various elements lay typically 10% from the measured ones, and within 25% four times in five, though small ones can be far off."}, "notes": ["The gradients are for atoms at rest. Vzz is the tensor's principal value of largest size. A coupling is the size of eQVzz/h, for the isotope's tabulated quadrupole moment Q (Stone, IAEA, INDC(NDS)-0833, 2021). A site's number counts its element's sites in the structure's order."], "caution": "Some of these results are doubtful; see the notes after them.", "values": {"sites": {"Ca": {"Vzz_1e21_V_per_m2": -0.8, "asymmetry": 0.0, "isotope": "43Ca", "quadrupole_coupling_size_MHz": 0.791, "highest_NQR_line_MHz": 0.169}, "Ag1": {"Vzz_1e21_V_per_m2": 3.73, "asymmetry": 0.0}, "Ag2": {"Vzz_1e21_V_per_m2": 4.69, "asymmetry": 0.0}, "Zn": {"Vzz_1e21_V_per_m2": 4.22, "asymmetry": 0.0, "Vzz_axis": "along c (towards a neighbouring Ag)", "isotope": "67Zn", "quadrupole_coupling_size_MHz": 12.5, "highest_NQR_line_MHz": 3.74}}}, "structure": {"cell": {"a": 4.515, "c": 13}, "sites": [["Ca", "2b", 0, 0, 0.25], ["Ag", "2a", 0, 0, 0], ["Ag", "4f", "1/3", "2/3", 0.1174], ["Zn", "4f", "1/3", "2/3", 0.5887]], "relaxed_in": "r²SCAN", "starting_structure": "a calculated one from the Alexandria database"}, "ground_state": {"method": "r²SCAN", "program": "dft", "energy_above_hull_meV_per_atom": 50, "magnetic_order": "none"}, "notes_on_the_results": {"notes": ["At Ca, Ag1 and Ag2, a coarser mesh of k-points may change the gradient by up to a quarter, or by 0.04 × 10²¹ V/m² where it is small."]}, "run_times": {"this_property": ["r²SCAN single point with electric field gradients (12 atoms, 980 k-points): 18 s on 16 vCPUs (Intel Xeon).", "r²SCAN single point with electric field gradients (12 atoms, 484 k-points): 44 s on 4 vCPUs (Intel Xeon).", "Together these used 7.7 vCPU-minutes."]}}